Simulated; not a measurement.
{"formula": "InP", "space_group": "F-43m", "property": "point defect", "of": {"defect": "Si on P's site"}, "method": {"name": "HSE06 supercell at one k-point, with the atoms relaxed from where r²SCAN+rVV10 left them after a search in PBEsol, and corrected for its size, with r²SCAN+rVV10's changes of energy in a larger supercell of 128 atoms", "program": "VASP 6.6.1, with our DFT code for the band gap and the permittivities, and pydefect 0.10.1 for the correction", "known_error": "Only two deep acceptors' levels were checked, which were 0.06 and 0.13 eV deeper than measured; those tests had no larger supercell and no relaxation in the hybrid."}, "notes": ["Charges from +1 to −1 were calculated, in a supercell of 54 atoms whose images lie 12.5 Å apart. There, at one mean-value k-point, away from Γ, VASP relaxed seven defect structures with PBEsol, and then, with r²SCAN+rVV10, the best at each charge that the defect held. A relaxation stops, often at its first step in the second functional, once it is predicted to gain under 4 meV more in the first or 8 meV in the second, and that gain is counted. One that runs out of steps may have up to 50 meV left. The size correction (after Kumagai and Oba) uses a static permittivity of 12.5.", "Only the nearest neighbours are listed, so longer bonds may be left out."], "caution": "Some of these results are doubtful; see the notes after them.", "values": {"host_band_gap_eV": 1.42, "further_charges_may_be_stable": true}, "structure": {"cell": {"a": 5.886}, "sites": [["In", "4a", 0, 0, 0], ["P", "4c", 0.25, 0.25, 0.25]], "relaxed_in": "r²SCAN+rVV10", "starting_structure": "a measured one from the Crystallography Open Database"}, "ground_state": {"method": "r²SCAN+rVV10", "program": "our DFT code", "energy_above_hull_meV_per_atom": 0, "magnetic_order": "none"}, "notes_on_the_results": {"notes": ["VASP then relaxed the perfect cell and three of the defect's structures in HSE06, on the same lattice but without dispersion forces. The perfect cell's atoms hardly moved. The valence-band top is the perfect cell's highest level, moved by r²SCAN's step from its k-point to the true top, and the gap of 1.4 eV is HSE06's by our DFT code.", "A carrier is widely spread in the hybrid. In so small a cell its exchange with itself and the size correction then make its level too deep, so that isn't settled. In our tests such acceptors came out 0.15 to 0.35 eV deeper than measured.", "A charge of +1 isn't counted, since its last carriers are probably the band's own, which only so small a cell holds near the defect.", "With r²SCAN+rVV10, VASP also relaxed the states that are stable or nearly so in a larger supercell, of 128 atoms whose images lie 16.6 Å apart, and corrected them likewise. That changed their energies by +0.07 eV at +1, +0.07 eV at 0 and −0.02 eV at −1. HSE06 wasn't run in that cell, and its energies at those charges are given the same changes.", "As the Fermi level rises through the gap, the defect's charge seems to go from +1 to 0, then −1. (+1/0) isn't settled, and came out 0.06 eV above the valence-band top and 1.36 eV below the conduction-band bottom. (0/−1) isn't settled, and came out 0.37 eV above the valence-band top and 1.05 eV below the conduction-band bottom.", "Counting from the valence-band top, the study from r²SCAN+rVV10's energies, in the same gap, has (0/−1) at 0.19 eV.", "At a charge of −1, it has 4 In at 2.52 Å, where P had 4 In at 2.55 Å. At a charge of 0, with one unpaired electron and 54% of the atoms' spin on one Si, two P and one In, it has 4 In at 2.53 to 2.60 Å, where P had 4 In at 2.55 Å. At a charge of +1, it has 4 In at 2.53 to 2.63 Å, where P had 4 In at 2.55 Å.", "The defect's own relaxation in HSE06 gained 0.02 eV at +1, 0.02 eV at 0 and 0.00 eV at −1. At a charge of +1 a carrier has a wide orbital, which in so small a cell gains up to 0.10 eV too much by exchange with itself, so it may be bound that much less.", "The following capture's numbers are only for information, and aren't settled, since its level isn't. At a charge of 0 the defect can capture an electron from the conduction-band bottom, which frees 1.05 eV. The atoms then move, by 1.7 amu^½ Å in mass-weighted distance, and give 0.18 eV to phonons, so the emission peaks at 0.87 eV. Of that relaxation, 0.05 eV is the correction for the cell's size, mostly for the ions' polarisation beyond it. The motion and its forces are only those within the cell. By the forces that set off that motion, the phonons' mean energy is 29 meV, and so the Huang–Rhys factor is 6.0. That makes the band 0.17 eV wide at half its height in the cold, and 0.24 eV at 300 K. The two states' parabolas cross 1.1 eV up, which is the classical barrier to capture without light. Any error in HSE06's gap passes into these energies.", "The remaining notes are on the crystal's structure and ground state.", "At its size, the gap in r²SCAN+rVV10 is typically 20 to 40% too narrow, by our tests, and can be under half the real one."]}, "run_times": {"this_property": ["Our DFT code, r²SCAN single point, 2 runs (2 atoms): 2 s (6×6×6 k-mesh) and 3 s (9×9×9 k-mesh) on 4 vCPUs (Intel Xeon).", "Our DFT code, r²SCAN single point with band energies, 3 runs (2 atoms): from 4 s (7×7×7 k-mesh, bands at 4 k-points) to 7 s (6×6×6 k-mesh, bands at 45 k-points) on 4 vCPUs, summing to 17 s.", "Our DFT code, HSE06 single point with band energies (2 atoms, 7×7×7 k-mesh, bands at 2 k-points): 11 s on 16 vCPUs (AMD EPYC).", "Our DFT code, r²SCAN DFPT Γ-point phonons, permittivity and Born charges with their ground state (2 atoms, 432 k-points, 2,000-point k-mesh for the density and further k-points of its own for the field's response): 14 s on 4 vCPUs (AMD EPYC).", "pydefect, finite-size charge corrections, 18 runs: 2 to 3 s each on 4 vCPUs, summing to 39 s.", "Its runs, timed or not, include those on the perfect crystal, and the semilocal search for the defect's structures."]}}